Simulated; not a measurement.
{"material": "amorphous Ta₀.₆La₀.₄O₂.₁ on AlGaAs₂", "family": "amorphous insulators on silicon, germanium and other cubic channels", "design": {"channel": "AlGaAs2", "host": "Ta", "guest": "La", "share": 0.4, "nitrogen": 0}, "what": "one periodic stack of amorphous Ta₀.₆La₀.₄O₂.₁ and AlGaAs₂(001), with two interfaces", "formula": "Al24Ga24La16Ta24As40O96", "method": "A stack is periodic, with two abrupt interfaces on AlGaAs₂(001), and has no native oxide, interlayer, hydrogen or fixed charge. Both of the channel's faces end in Al and Ga. The insulator has just enough extra anions to take the electrons of the faces' cut bonds. The channel is an unstrained, ordered cell of eight atoms, and not a random alloy. The insulator was melted and quenched between the faces by the learned potential PET-MAD, with every mass set to 25 u, under restraints that keep the channel whole, its back bonds free of anions, the anions apart and the film unpolarised. Then r²SCAN relaxed it for up to about eight steps at one k-point, with the channel's inner planes held, and lined up the two sides by the potentials at their atoms. The insulator's edges are medians over 6 cells of the glass alone, which PET-MAD quenched and r²SCAN relaxed. They are from PBE0 with 1/ε∞ of exact exchange, in one snapshot of PET-MAD's zero-point and 300 K vibrations. The channel's edges are HSE06's at r²SCAN's lattice, with the valence edge raised as spin–orbit coupling raises r²SCAN's. The code is our DFT code, but for the channel's lattice and spin–orbit shift and the glass's ε∞, which are VASP's.", "check_against_measurements": {"summary": "This method failed its check, against internal photoemission from one group on 12 channels and photoemission from seven groups on silicon. Between channels, a change in the insulator's conduction edge over the channel's valence edge was 0.68 eV off (root mean square), where 0.5 was allowed and predicting no change gives 0.70. A change of insulator was 0.69 eV off for electrons, against 0.64, and 0.87 for holes, against 0.92. Without silica, both were about twice as far off as predicting no change. Against internal photoemission, the conduction edges of insulators other than silica lay 0.5 eV too low on silicon, on average, and 0.5 eV too high on germanium. Barriers for holes were 0.7 eV too high on average, and Al₂O₃'s and HfO₂'s on silicon 0.9 to 2.3 eV too high. Nine of the alloy channels weren't compared, SiGe among them. The channel's gap, which the barrier for electrons subtracts, is unchecked, as are the density, the permittivity and the bonds.", "properties": {}}, "caveats": ["The potential feels no long-range field, and it sets where the ions near the interface end up, and so the interface's dipole. Melting eight pairs again in r²SCAN moved their mean barriers by up to 0.7 eV, and the standard errors leave that out.", "A stack has a gap if r²SCAN gives it over 0.3 eV at its one k-point. The others are averaged in, and the mean is unsound if they are the majority.", "By our own rule, a cell is partly crystallised if its cations' strongest Bragg peak is over half a perfect crystal's. Glassy ones have 0.15 to 0.4 of it, and some lie between.", "The hybrid's gaps of these glasses can miss those of real films by about 2 eV either way. Silica's is 9.9 eV against a measured 8.9 (Afanas'ev and Stesmans, 2000)."], "this_stack": {"electron_barrier_ev": 1.023, "hole_barrier_ev": 3.106, "r2scan_gap_at_one_k_point_ev": 1.961}, "mean_of_all_stacks": {"electron_barrier_ev": 1.019, "hole_barrier_ev": 3.111, "percent_with_a_gap": 100.0}, "partly_crystallised": false, "strongest_bragg_peak_of_the_cations": 0.314, "mean_atom_of_the_channel_faces": {"bonds_to_insulator_anions": 2.125, "bonds_to_insulator_cations": 0.125, "bonds_along_the_face": 0.0, "share_with_under_four_bonds": 0.0}, "largest_force_left_ev_angstrom": 0.486, "quench_ps": 14.1, "structure_from_learned_potential": {"lattice_angstrom": [[11.347, 0.0, 0.0], [0.0, 11.347, 0.0], [0.0, 0.0, 33.034]], "sites_fractional": [["Al", 0.003, 0.9865, 0.4232], ["Ga", 0.2212, 0.2039, 0.4291], ["Al", 0.9835, 0.4834, 0.4306], ["Ga", 0.2777, 0.7616, 0.4254], ["Al", 0.4664, 0.9776, 0.4301], ["Ga", 0.7844, 0.2711, 0.4284], ["Al", 0.5131, 0.4857, 0.4298], ["Ga", 0.7868, 0.7777, 0.43], ["As", 0.1273, 0.3706, 0.39], ["As", 0.3712, 0.1195, 0.3845], ["As", 0.1319, 0.8643, 0.3831], ["As", 0.3811, 0.6106, 0.3872], ["As", 0.638, 0.3725, 0.3846], ["As", 0.8766, 0.1212, 0.3859], ["As", 0.6276, 0.8762, 0.3912], ["As", 0.8798, 0.6249, 0.3873], ["Al", 0.0013, 0.2506, 0.3442], ["Ga", 0.2485, 0.9977, 0.3416], ["Al", 0.0011, 0.7465, 0.3426], ["Ga", 0.2493, 0.4967, 0.3445], ["Al", 0.5011, 0.2502, 0.3439], ["Ga", 0.7454, 0.9991, 0.3445], ["Al", 0.5034, 0.7471, 0.3459], ["Ga", 0.7523, 0.5031, 0.3426], ["As", 0.1246, 0.125, 0.3006], ["As", 0.3754, 0.375, 0.3006], ["As", 0.1246, 0.625, 0.3006], ["As", 0.3754, 0.875, 0.3006], ["As", 0.6246, 0.125, 0.3006], ["As", 0.8754, 0.375, 0.3006], ["As", 0.6246, 0.625, 0.3006], ["As", 0.8754, 0.875, 0.3006], ["Al", 0.0, 0.0, 0.2576], ["Ga", 0.25, 0.25, 0.2576], ["Al", 0.0, 0.5, 0.2576], ["Ga", 0.25, 0.75, 0.2576], ["Al", 0.5, 0.0, 0.2576], ["Ga", 0.75, 0.25, 0.2576], ["Al", 0.5, 0.5, 0.2576], ["Ga", 0.75, 0.75, 0.2576], ["As", 0.1246, 0.375, 0.2147], ["As", 0.3754, 0.125, 0.2147], ["As", 0.1246, 0.875, 0.2147], ["As", 0.3754, 0.625, 0.2147], ["As", 0.6246, 0.375, 0.2147], ["As", 0.8754, 0.125, 0.2147], ["As", 0.6246, 0.875, 0.2147], ["As", 0.8754, 0.625, 0.2147], ["Al", 0.0, 0.25, 0.1718], ["Ga", 0.25, 0.0, 0.1718], ["Al", 0.0, 0.75, 0.1718], ["Ga", 0.25, 0.5, 0.1718], ["Al", 0.5, 0.25, 0.1718], ["Ga", 0.75, 0.0, 0.1718], ["Al", 0.5, 0.75, 0.1718], ["Ga", 0.75, 0.5, 0.1718], ["As", 0.1246, 0.125, 0.1288], ["As", 0.3754, 0.375, 0.1288], ["As", 0.1246, 0.625, 0.1288], ["As", 0.3754, 0.875, 0.1288], ["As", 0.6246, 0.125, 0.1288], ["As", 0.8754, 0.375, 0.1288], ["As", 0.6246, 0.625, 0.1288], ["As", 0.8754, 0.875, 0.1288], ["Al", 0.9987, 0.0051, 0.0838], ["Ga", 0.2562, 0.2399, 0.0871], ["Al", 0.0078, 0.4938, 0.0878], ["Ga", 0.2486, 0.75, 0.0827], ["Al", 0.4986, 0.0006, 0.0852], ["Ga", 0.7473, 0.2545, 0.0843], ["Al", 0.5006, 0.5067, 0.0833], ["Ga", 0.7405, 0.7601, 0.0872], ["As", 0.1248, 0.3581, 0.0452], ["As", 0.3904, 0.1396, 0.0427], ["As", 0.1285, 0.888, 0.0391], ["As", 0.3762, 0.6252, 0.0358], ["As", 0.6336, 0.3912, 0.0383], ["As", 0.8702, 0.1325, 0.0385], ["As", 0.6042, 0.8623, 0.0422], ["As", 0.8903, 0.6401, 0.053], ["Al", 0.9796, 0.2795, 0.9955], ["Ga", 0.277, 0.0073, 0.0004], ["Al", 0.9791, 0.7736, 0.0037], ["Ga", 0.2768, 0.4511, 0.0042], ["Al", 0.5105, 0.2761, 0.9902], ["Ga", 0.7105, 0.0147, 0.0076], ["Al", 0.4375, 0.7599, 0.977], ["Ga", 0.7841, 0.5222, 0.0068], ["Ta", 0.0866, 0.0919, 0.9177], ["Ta", 0.9449, 0.4375, 0.6816], ["O", 0.0277, 0.6723, 0.9665], ["O", 0.2766, 0.1034, 0.728], ["O", 0.7299, 0.0825, 0.6777], ["O", 0.0483, 0.9426, 0.9325], ["Ta", 0.4853, 0.3809, 0.8113], ["Ta", 0.7347, 0.7776, 0.9469], ["O", 0.1032, 0.9149, 0.7055], ["La", 0.7703, 0.4401, 0.7679], ["La", 0.0045, 0.8376, 0.8724], ["O", 0.84, 0.6496, 0.7595], ["Ta", 0.3054, 0.6723, 0.5224], ["La", 0.7179, 0.4239, 0.5916], ["O", 0.5624, 0.3421, 0.7635], ["O", 0.409, 0.7308, 0.8662], ["O", 0.8803, 0.3821, 0.8307], ["O", 0.9171, 0.8767, 0.4474], ["O", 0.3454, 0.8275, 0.7076], ["Ta", 0.0087, 0.4643, 0.853], ["O", 0.666, 0.7698, 0.551], ["O", 0.8349, 0.3225, 0.7016], ["Ta", 0.0077, 0.8888, 0.7533], ["Ta", 0.4849, 0.4083, 0.6553], ["La", 0.0483, 0.243, 0.6078], ["O", 0.4886, 0.385, 0.6001], ["O", 0.2142, 0.6941, 0.4747], ["O", 0.6354, 0.5192, 0.5337], ["La", 0.7037, 0.4324, 0.9044], ["O", 0.5107, 0.0824, 0.4651], ["Ta", 0.2775, 0.6509, 0.8936], ["Ta", 0.5361, 0.936, 0.7969], ["O", 0.7103, 0.9817, 0.9486], ["O", 0.9151, 0.4783, 0.9044], ["O", 0.8074, 0.7927, 0.8981], ["O", 0.2996, 0.5274, 0.5474], ["O", 0.5147, 0.0772, 0.8991], ["O", 0.4073, 0.9926, 0.8251], ["O", 0.2301, 0.3336, 0.6293], ["La", 0.2965, 0.3197, 0.9061], ["O", 0.8148, 0.2202, 0.6049], ["Ta", 0.1208, 0.1089, 0.5086], ["O", 0.2214, 0.113, 0.8782], ["O", 0.8582, 0.4152, 0.5399], ["O", 0.5827, 0.5985, 0.4551], ["O", 0.4638, 0.3651, 0.4595], ["Ta", 0.7788, 0.7204, 0.7013], ["La", 0.8262, 0.1446, 0.8354], ["O", 0.6009, 0.5936, 0.8818], ["O", 0.4631, 0.711, 0.5157], ["O", 0.1031, 0.3838, 0.5497], ["O", 0.4528, 0.5455, 0.8054], ["La", 0.4248, 0.6603, 0.7319], ["O", 0.6374, 0.4503, 0.6626], ["O", 0.9928, 0.0664, 0.8679], ["O", 0.3721, 0.8994, 0.9721], ["La", 0.111, 0.8966, 0.6013], ["O", 0.7548, 0.9549, 0.5954], ["O", 0.9879, 0.2063, 0.512], ["O", 0.9242, 0.4258, 0.9814], ["O", 0.0851, 0.9496, 0.517], ["O", 0.104, 0.5906, 0.8929], ["O", 0.0198, 0.2141, 0.9493], ["O", 0.7632, 0.783, 0.6494], ["O", 0.8951, 0.8568, 0.8035], ["Ta", 0.9604, 0.2187, 0.7371], ["O", 0.6543, 0.8059, 0.8284], ["O", 0.4522, 0.274, 0.6869], ["O", 0.0429, 0.266, 0.6862], ["O", 0.3599, 0.2826, 0.823], ["La", 0.2468, 0.3096, 0.7017], ["O", 0.4781, 0.7736, 0.7876], ["O", 0.8175, 0.2314, 0.7702], ["O", 0.6627, 0.0486, 0.8036], ["La", 0.3529, 0.9487, 0.9016], ["O", 0.1738, 0.4533, 0.9547], ["O", 0.8473, 0.8299, 0.9851], ["O", 0.1016, 0.5101, 0.6901], ["O", 0.3766, 0.3505, 0.9753], ["O", 0.8599, 0.8496, 0.7229], ["La", 0.2278, 0.1128, 0.806], ["O", 0.9542, 0.0568, 0.7411], ["Ta", 0.6374, 0.1283, 0.9298], ["Ta", 0.5413, 0.6677, 0.8366], ["La", 0.3216, 0.3167, 0.559], ["La", 0.1775, 0.561, 0.6213], ["O", 0.7544, 0.2004, 0.8975], ["Ta", 0.81, 0.0723, 0.6286], ["Ta", 0.2586, 0.9627, 0.6976], ["O", 0.2574, 0.9971, 0.6439], ["O", 0.9321, 0.7964, 0.5655], ["Ta", 0.9833, 0.3832, 0.5107], ["O", 0.9757, 0.4377, 0.7455], ["O", 0.5011, 0.2361, 0.5362], ["O", 0.1035, 0.0854, 0.4466], ["O", 0.0932, 0.2409, 0.7685], ["O", 0.0217, 0.5303, 0.4807], ["O", 0.2474, 0.2107, 0.4859], ["O", 0.5671, 0.7737, 0.9475], ["Ta", 0.029, 0.5245, 0.9448], ["O", 0.1152, 0.7307, 0.6341], ["O", 0.7529, 0.6079, 0.9584], ["Ta", 0.7836, 0.7717, 0.5903], ["O", 0.6276, 0.6948, 0.7177], ["O", 0.6018, 0.1394, 0.9883], ["O", 0.2585, 0.5174, 0.7471], ["O", 0.3725, 0.8721, 0.4467], ["O", 0.0933, 0.532, 0.8082], ["O", 0.3321, 0.499, 0.8795], ["Ta", 0.5414, 0.2335, 0.4834], ["Ta", 0.6272, 0.6558, 0.5072], ["O", 0.1089, 0.3489, 0.8705], ["O", 0.5752, 0.2956, 0.9387], ["O", 0.3341, 0.6797, 0.944], ["O", 0.702, 0.2474, 0.4762], ["O", 0.3752, 0.5256, 0.6701], ["O", 0.0749, 0.7215, 0.7501], ["O", 0.791, 0.6108, 0.5956], ["O", 0.7778, 0.7117, 0.4823], ["O", 0.2341, 0.0832, 0.9512], ["O", 0.1114, 0.9427, 0.7929], ["O", 0.8499, 0.5721, 0.6861], ["O", 0.5145, 0.9895, 0.7452], ["O", 0.6778, 0.5892, 0.807], ["O", 0.9056, 0.6387, 0.8426], ["La", 0.9968, 0.7582, 0.5003], ["O", 0.9053, 0.3622, 0.4511], ["Ta", 0.8013, 0.7147, 0.8098], ["O", 0.1817, 0.1387, 0.5613], ["Ta", 0.1025, 0.5588, 0.7517], ["O", 0.2021, 0.8017, 0.88], ["O", 0.9735, 0.0481, 0.6297], ["La", 0.6262, 0.1526, 0.7303], ["O", 0.605, 0.3537, 0.8466], ["O", 0.9707, 0.4316, 0.6261], ["O", 0.2191, 0.7593, 0.5578]]}, "structure_after_r2scan": {"lattice_angstrom": [[11.347, 0.0, 0.0], [0.0, 11.347, 0.0], [0.0, 0.0, 33.034]], "sites_fractional": [["Al", 0.9996, 0.9855, 0.4233], ["Ga", 0.216, 0.2011, 0.4293], ["Al", 0.9851, 0.4824, 0.4328], ["Ga", 0.2719, 0.7675, 0.4253], ["Al", 0.466, 0.9774, 0.4297], ["Ga", 0.7883, 0.2712, 0.4297], ["Al", 0.5089, 0.4839, 0.4315], ["Ga", 0.7827, 0.7777, 0.4301], ["As", 0.126, 0.3697, 0.391], ["As", 0.3689, 0.1201, 0.385], ["As", 0.1295, 0.8672, 0.3824], ["As", 0.3759, 0.6109, 0.3889], ["As", 0.6381, 0.3727, 0.3864], ["As", 0.8752, 0.1218, 0.3862], ["As", 0.6262, 0.8754, 0.3909], ["As", 0.8799, 0.624, 0.3891], ["Al", 0.0007, 0.2504, 0.3442], ["Ga", 0.2488, 0.9987, 0.3411], ["Al", 0.9994, 0.7451, 0.3427], ["Ga", 0.2484, 0.4962, 0.3446], ["Al", 0.5014, 0.2506, 0.3445], ["Ga", 0.745, 0.9986, 0.3442], ["Al", 0.5012, 0.7448, 0.3463], ["Ga", 0.7523, 0.5027, 0.3431], ["As", 0.1246, 0.125, 0.3006], ["As", 0.3754, 0.375, 0.3006], ["As", 0.1246, 0.625, 0.3006], ["As", 0.3754, 0.875, 0.3006], ["As", 0.6246, 0.125, 0.3006], ["As", 0.8754, 0.375, 0.3006], ["As", 0.6246, 0.625, 0.3006], ["As", 0.8754, 0.875, 0.3006], ["Al", 0.0, 0.0, 0.2576], ["Ga", 0.25, 0.25, 0.2576], ["Al", 0.0, 0.5, 0.2576], ["Ga", 0.25, 0.75, 0.2576], ["Al", 0.5, 0.0, 0.2576], ["Ga", 0.75, 0.25, 0.2576], ["Al", 0.5, 0.5, 0.2576], ["Ga", 0.75, 0.75, 0.2576], ["As", 0.1246, 0.375, 0.2147], ["As", 0.3754, 0.125, 0.2147], ["As", 0.1246, 0.875, 0.2147], ["As", 0.3754, 0.625, 0.2147], ["As", 0.6246, 0.375, 0.2147], ["As", 0.8754, 0.125, 0.2147], ["As", 0.6246, 0.875, 0.2147], ["As", 0.8754, 0.625, 0.2147], ["Al", 0.0, 0.25, 0.1718], ["Ga", 0.25, 0.0, 0.1718], ["Al", 0.0, 0.75, 0.1718], ["Ga", 0.25, 0.5, 0.1718], ["Al", 0.5, 0.25, 0.1718], ["Ga", 0.75, 0.0, 0.1718], ["Al", 0.5, 0.75, 0.1718], ["Ga", 0.75, 0.5, 0.1718], ["As", 0.1246, 0.125, 0.1288], ["As", 0.3754, 0.375, 0.1288], ["As", 0.1246, 0.625, 0.1288], ["As", 0.3754, 0.875, 0.1288], ["As", 0.6246, 0.125, 0.1288], ["As", 0.8754, 0.375, 0.1288], ["As", 0.6246, 0.625, 0.1288], ["As", 0.8754, 0.875, 0.1288], ["Al", 0.9947, 0.006, 0.0836], ["Ga", 0.2543, 0.2422, 0.0879], ["Al", 0.0023, 0.5021, 0.0864], ["Ga", 0.2436, 0.7517, 0.083], ["Al", 0.4988, 0.0014, 0.0852], ["Ga", 0.7483, 0.2512, 0.0854], ["Al", 0.4981, 0.5088, 0.0848], ["Ga", 0.74, 0.762, 0.0856], ["As", 0.121, 0.3593, 0.0469], ["As", 0.3888, 0.1414, 0.0439], ["As", 0.1191, 0.886, 0.0384], ["As", 0.3723, 0.6261, 0.0378], ["As", 0.635, 0.3925, 0.0429], ["As", 0.863, 0.1297, 0.0376], ["As", 0.6021, 0.8661, 0.0401], ["As", 0.8899, 0.6514, 0.0478], ["Al", 0.9763, 0.2791, 0.9982], ["Ga", 0.2737, 0.0043, 0.004], ["Al", 0.9698, 0.7904, 0.9934], ["Ga", 0.2704, 0.4548, 0.0061], ["Al", 0.513, 0.2902, 0.9939], ["Ga", 0.6997, 0.0215, 0.001], ["Al", 0.4334, 0.76, 0.9798], ["Ga", 0.7846, 0.511, 0.0084], ["Ta", 0.0781, 0.0807, 0.9248], ["Ta", 0.9407, 0.4347, 0.6864], ["O", 0.016, 0.6786, 0.9603], ["O", 0.2506, 0.1086, 0.7328], ["O", 0.7294, 0.09, 0.6751], ["O", 0.0325, 0.933, 0.9444], ["Ta", 0.4512, 0.3894, 0.8061], ["Ta", 0.7175, 0.7381, 0.9397], ["O", 0.0957, 0.9038, 0.7131], ["La", 0.7704, 0.4406, 0.7748], ["La", 0.0007, 0.826, 0.8825], ["O", 0.803, 0.6521, 0.7673], ["Ta", 0.2997, 0.6794, 0.5207], ["La", 0.6956, 0.416, 0.5908], ["O", 0.5726, 0.3516, 0.7705], ["O", 0.3923, 0.7324, 0.8644], ["O", 0.8769, 0.3732, 0.8335], ["O", 0.9137, 0.877, 0.448], ["O", 0.3506, 0.8655, 0.704], ["Ta", 0.0136, 0.4502, 0.8543], ["O", 0.6648, 0.7633, 0.5542], ["O", 0.8229, 0.3234, 0.7067], ["Ta", 0.9937, 0.8853, 0.7599], ["Ta", 0.4422, 0.4091, 0.6511], ["La", 0.0745, 0.2417, 0.6153], ["O", 0.4599, 0.3923, 0.5956], ["O", 0.201, 0.7129, 0.4756], ["O", 0.6257, 0.5218, 0.5335], ["La", 0.6933, 0.4437, 0.8947], ["O", 0.5156, 0.0798, 0.4648], ["Ta", 0.2743, 0.6479, 0.8963], ["Ta", 0.532, 0.9514, 0.8024], ["O", 0.6996, 0.0192, 0.9419], ["O", 0.9164, 0.4661, 0.9056], ["O", 0.7917, 0.7548, 0.8892], ["O", 0.2982, 0.5239, 0.5333], ["O", 0.4671, 0.127, 0.9078], ["O", 0.3978, 0.0054, 0.8288], ["O", 0.2492, 0.3495, 0.6406], ["La", 0.3207, 0.3147, 0.9099], ["O", 0.7913, 0.2217, 0.6013], ["Ta", 0.113, 0.1088, 0.5101], ["O", 0.2083, 0.1, 0.8826], ["O", 0.8543, 0.4234, 0.5435], ["O", 0.5734, 0.6008, 0.4563], ["O", 0.4647, 0.3623, 0.4625], ["Ta", 0.7689, 0.7172, 0.7055], ["La", 0.8241, 0.1297, 0.8389], ["O", 0.5805, 0.6175, 0.8902], ["O", 0.458, 0.7219, 0.5175], ["O", 0.1003, 0.3827, 0.5531], ["O", 0.4526, 0.5578, 0.8016], ["La", 0.4135, 0.6892, 0.7304], ["O", 0.6025, 0.4245, 0.6591], ["O", 0.9817, 0.0484, 0.8765], ["O", 0.3647, 0.8965, 0.9744], ["La", 0.1024, 0.8977, 0.5996], ["O", 0.7548, 0.9465, 0.5961], ["O", 0.9826, 0.2073, 0.5145], ["O", 0.9242, 0.4264, 0.9842], ["O", 0.0771, 0.95, 0.5221], ["O", 0.1028, 0.5825, 0.8933], ["O", 0.0121, 0.2092, 0.9526], ["O", 0.7683, 0.782, 0.6535], ["O", 0.8883, 0.8487, 0.811], ["Ta", 0.9394, 0.2081, 0.7413], ["O", 0.643, 0.7933, 0.8296], ["O", 0.4309, 0.2844, 0.6915], ["O", 0.0355, 0.2661, 0.6935], ["O", 0.3209, 0.3019, 0.7901], ["La", 0.2383, 0.3153, 0.7144], ["O", 0.4686, 0.7932, 0.7888], ["O", 0.7956, 0.2196, 0.7726], ["O", 0.6544, 0.0237, 0.832], ["La", 0.3505, 0.9535, 0.9041], ["O", 0.172, 0.4581, 0.9571], ["O", 0.8256, 0.8164, 0.9728], ["O", 0.0942, 0.5148, 0.6948], ["O", 0.3749, 0.3542, 0.9788], ["O", 0.848, 0.8431, 0.7296], ["La", 0.2093, 0.1164, 0.8115], ["O", 0.9381, 0.0468, 0.7429], ["Ta", 0.6173, 0.1586, 0.9272], ["Ta", 0.5305, 0.6691, 0.8389], ["La", 0.3215, 0.3228, 0.5463], ["La", 0.1737, 0.574, 0.626], ["O", 0.7257, 0.2287, 0.8898], ["Ta", 0.8038, 0.0761, 0.6252], ["Ta", 0.2347, 0.9779, 0.6984], ["O", 0.213, 0.0295, 0.6461], ["O", 0.9307, 0.7781, 0.5695], ["Ta", 0.9781, 0.3848, 0.5144], ["O", 0.9721, 0.4422, 0.7498], ["O", 0.5074, 0.2322, 0.5359], ["O", 0.0992, 0.0817, 0.4488], ["O", 0.0504, 0.2275, 0.7809], ["O", 0.0189, 0.5307, 0.4835], ["O", 0.241, 0.2106, 0.4862], ["O", 0.562, 0.7806, 0.9493], ["Ta", 0.0255, 0.5224, 0.9452], ["O", 0.1195, 0.7453, 0.6404], ["O", 0.7382, 0.5799, 0.9564], ["Ta", 0.78, 0.7621, 0.5941], ["O", 0.6125, 0.6958, 0.7159], ["O", 0.5943, 0.1544, 0.9874], ["O", 0.2602, 0.5411, 0.7474], ["O", 0.3702, 0.8743, 0.4471], ["O", 0.1076, 0.5121, 0.8101], ["O", 0.3249, 0.4983, 0.8798], ["Ta", 0.5491, 0.2298, 0.4832], ["Ta", 0.6187, 0.66, 0.5078], ["O", 0.1154, 0.3371, 0.8723], ["O", 0.5782, 0.3251, 0.9428], ["O", 0.3407, 0.6714, 0.9458], ["O", 0.7099, 0.2448, 0.4781], ["O", 0.3697, 0.5523, 0.666], ["O", 0.0587, 0.7202, 0.7593], ["O", 0.7727, 0.6019, 0.6025], ["O", 0.7699, 0.716, 0.483], ["O", 0.2267, 0.0787, 0.9557], ["O", 0.094, 0.9506, 0.7985], ["O", 0.8418, 0.5684, 0.6922], ["O", 0.5417, 0.0364, 0.7551], ["O", 0.6815, 0.5641, 0.826], ["O", 0.9209, 0.6203, 0.8423], ["La", 0.9852, 0.756, 0.5006], ["O", 0.9077, 0.3617, 0.4538], ["Ta", 0.7983, 0.7073, 0.8211], ["O", 0.1835, 0.1451, 0.5611], ["Ta", 0.1003, 0.562, 0.7559], ["O", 0.195, 0.8034, 0.8896], ["O", 0.9684, 0.0595, 0.6266], ["La", 0.6148, 0.1956, 0.7181], ["O", 0.5005, 0.346, 0.8563], ["O", 0.9757, 0.4234, 0.6316], ["O", 0.2162, 0.7412, 0.5635]]}, "definitions": "The barrier for holes is the channel's valence edge less the insulator's, and that for electrons is the insulator's conduction edge less the channel's. By our own rule, the glass's valence edge passes over one filled level for every 20 anions, which in oxides usually puts it 0.2 to 0.7 eV under the highest, and with nitrogen can put it further. Its conduction edge passes over up to as many empty levels that are spread over fewer than ten atoms.", "run_times": ["r²SCAN and HSE06 on the channel's crystal in our DFT code (8 atoms): 41 s on 16 vCPUs (AMD EPYC).", "melt, quench and vibrations of the glass with PET-MAD, 6 runs (93 atoms): 1,301 to 1,402 s each on 4 vCPUs (AMD EPYC).", "r²SCAN relaxation of the glass in our DFT code, 6 runs (93 atoms): 274 to 782 s each on 16 vCPUs (AMD EPYC, Intel Xeon).", "levels of the glass in our DFT code, once with HSE06 and twice with dielectric-dependent PBE0, 6 runs (93 atoms): 253 to 1,895 s each on 16 vCPUs (AMD EPYC, Intel Xeon).", "melt and quench of the insulator on the channel with PET-MAD, 10 runs (224 atoms): 870 to 2,498 s each on 16 vCPUs (AMD EPYC, Intel Xeon).", "r²SCAN relaxation of the stack in our DFT code, 10 runs (224 atoms): 222 to 834 s each on 16 vCPUs (AMD EPYC, Intel Xeon)."]}